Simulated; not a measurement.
{"formula": "Ba2MgWO6", "space_group": "Fm-3m", "property": "relaxed structure and ground state", "method": {"name": "rVV10", "program": "VASP 6.6.1", "in_general": "The crystal is relaxed with density functional theory in VASP, a plane-wave PAW code, using rVV10, a nonlocal van der Waals functional, with spin. DFT starts from a learned potential's guess (PET-MAD or PET-OMat) where that lies near the starting structure, and from the starting structure too where the guess goes far. A few collinear magnetic orders are tried wherever a moment survives, and the relaxation keeps the starting symmetry unless such an order lowers it. All this is at 0 K, for perfectly ordered crystals, without zero-point energy, spin–orbit coupling or a Hubbard U. VASP gives the energies, forces and stresses, and our own optimiser moves the atoms and the cell, with the stress corrected for the finite cutoff."}, "structure": {"cell": {"a": 8.187}, "sites": [["Ba", "8c", 0.25, 0.25, 0.25], ["Mg", "4a", 0, 0, 0], ["W", "4b", 0.5, 0.5, 0.5], ["O", "24e", 0.2609, 0, 0]], "relaxed_in": "rVV10", "starting_structure": "a measured one from the Crystallography Open Database", "before_relaxation": {"space_group": "Fm-3m", "cell": {"a": 8.108}, "sites": [["Ba", "8c", 0.25, 0.25, 0.25], ["Mg", "4a", 0, 0, 0], ["W", "4b", 0.5, 0.5, 0.5], ["O", "24e", 0.262, 0, 0]]}}, "values": {"volume_Å3_per_atom": 13.72, "density_g_per_cm3": 7.0, "formation_energy_eV_per_atom": -2.986, "band_gap_eV": 2.82, "least_direct_gap_eV": 2.87, "magnetic_order": "none"}, "measured": ["Measured at an unlisted temperature: a = 8.108 Å (Day et al., Journal of Solid State Chemistry, 2011; COD 1563080). The relaxed volume is 3.0% larger. In the measured cell, the relaxed fractional coordinates put every atom within 0.01 Å of its measured place."], "notes_on_the_results": {"notes": ["Relaxed Ba₂MgWO₆: space group Fm-3m, 10 atoms in the primitive cell, 13.72 Å³ per atom, 7.00 g/cm³", "Neighbours: Ba has 12 O at 2.90 Å [BaO₁₂ cuboctahedron]. Mg has 6 O at 2.14 Å [MgO₆ octahedron]. W has 6 O at 1.96 Å [WO₆ octahedron]. O has 1 W at 1.96 Å, 1 Mg at 2.14 Å and 4 Ba at 2.90 Å. The shortest Ba–Mg distance is 3.55 Å and Ba–W 3.55 Å.", "Formation energy: −2.986 eV per atom, from bcc Ba (space group Im-3m), hcp Mg (space group P6_3/mmc), bcc W (space group Im-3m) and O₂ molecules.", "Magnetism: no moments survive from a start with parallel spins.", "Band gap (rVV10): 2.82 eV, indirect, from Γ to X. The least direct gap is 2.87 eV, at X."]}, "run_times": {"this_calculation": ["VASP, rVV10 single point, 2 runs (10 atoms): 38 s (5×5×5 k-mesh) and 47 s (4×4×4 k-mesh, spin-polarised, light settings) on 16 vCPUs (AMD EPYC).", "The learned potential PET-OMat, finite-difference Hessian to precondition DFT's relaxation (10 atoms): 10 s on 4 vCPUs (AMD EPYC).", "VASP, rVV10 relaxation (10 atoms, 4×4×4 k-mesh, 3 steps): 95 s on 16 vCPUs (AMD EPYC).", "VASP, rVV10 single point with band energies (10 atoms, 4×4×4 k-mesh, bands at 51 k-points): 79 s on 16 vCPUs (Intel Xeon).", "Together these used 70 vCPU-minutes."]}}